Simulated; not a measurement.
{"formula": "V5O9", "space_group": "P-1", "property": "surface energy and work function", "of": {"face": "(0 0 1)", "terminations": ["O, with V2O at 0.49 Å beneath it as cut", "O, with O at 0.44 Å and 2 V at 0.61 Å beneath it as cut"]}, "method": {"name": "r²SCAN on a slab", "program": "dft", "known_error": "In our r²SCAN tests on four faces of Fe and Ni, work functions were 0.25 to 1.0 eV too low, and Fe's mean surface energy matched measurement; other magnets' are untested."}, "notes": ["The slab was started in the crystal's magnetic order, and no other was tried at the face.", "The surface stress is rough: in our test on one face of a metal, it went from 0.8 to 1.9 N/m with the mesh and the thickness.", "The moments are sizes, for each element's outermost atoms, however deep those lie. Each is within a sphere whose radius is about 0.4 of its atom's shortest bond, so a change in that bond at the face changes the value by that alone.", "The cut breaks 16.6 V–O (1.86 to 1.98 Å) bonds per nm², for the two new faces together.", "The slab's two sides differ, so its energy and stress are their means, and any pair of numbers is in the order of the terminations.", "The slab's atoms weren't shaken in DFT, so any distortion that orders the orbitals at the face may have been missed. In our tests with a U on six faces whose ions have a choice of orbitals, shaking lowered two surface energies, by 12 and 23%.", "The slab is bare and stoichiometric. A learned potential (PET-OMat) chose its cut and starting positions, from which r²SCAN relaxed it, with its middle held. A reconstruction may have been missed, and no other thickness was tried.", "The remaining notes are on the crystal's structure and ground state.", "Without a U, r²SCAN can turn an insulating oxide or halide with moments into a metal.", "r²SCAN can give a metal moments that are too large, or that the real one lacks, and can choose the wrong order."], "caution": "Some of these results are doubtful; see the notes after them.", "structure": {"cell": {"a": 5.484, "b": 6.984, "c": 8.365, "alpha": 69.44, "beta": 74.99, "gamma": 70.58}, "sites": [["V", "1a", 0, 0, 0], ["V", "1c", 0, 0.5, 0], ["V", "2i", 0.2769, 0.1786, 0.5766], ["V", "2i", 0.28, 0.677, 0.5785], ["V", "2i", 0.3424, 0.666, 0.2016], ["V", "2i", 0.3502, 0.1569, 0.205], ["O", "2i", 0.0274, 0.6863, 0.7593], ["O", "2i", 0.059, 0.705, 0.419], ["O", "2i", 0.0894, 0.6921, 0.0788], ["O", "2i", 0.2581, 0.9654, 0.1393], ["O", "2i", 0.2853, 0.9918, 0.7999], ["O", "2i", 0.312, 0.9694, 0.46], ["O", "2i", 0.375, 0.3478, 0.9779], ["O", "2i", 0.4068, 0.3507, 0.3234], ["O", "2i", 0.4198, 0.3656, 0.6337]], "relaxed_in": "r²SCAN", "starting_structure": "a calculated one from the Materials Project", "slab": {"atoms": 56, "thickness_A": 15.5, "surface_cell": {"a": 5.48, "b": 6.98, "gamma": 70.6}}}, "values": {"mean_surface_energy_J_per_m2": 1.28, "work_function_eV": [4.43, 4.74], "mean_tensile_surface_stress_averaged_over_directions_N_per_m": -0.1, "outer_atoms_move_out_from_slab_middle_A": [{"O": 0.27}, {"O": 0.07}], "moment_within_spheres_of_topmost_atoms_μB": [{"V": {"least": 0.9, "greatest": 1.51}}, {"V": {"least": 0.8, "greatest": 1.28}}], "their_moment_within_spheres_in_the_crystal_μB": [{"V": 1.16}, {"V": 1.27}]}, "ground_state": {"method": "r²SCAN", "program": "dft", "energy_above_hull_meV_per_atom": 0, "magnetic_order": "ferromagnetic"}, "notes_on_the_results": {"notes": ["In r²SCAN+U (U = 1 eV on V) the crystal has a gap of 0.31 eV. Here it's relaxed and cut without the U, which our slabs keep only for closed shells, or for magnets with a clear gap. The slab's d or f electrons may still have settled in other orbitals than the crystal's, which isn't checked directly.", "Another cut of this face gives 1.28 J/m², as the mean of its two sides.", "The remaining notes are on the crystal's structure and ground state.", "The crystal's relaxation began in space group P1 with 28 atoms in the primitive cell, and ended within 0.03 Å of the higher symmetry of space group P-1."]}, "run_times": {"this_property": ["The learned potential PET-OMat, first guess at the structure, which DFT may not use (28 atoms): 11 s on 4 vCPUs (AMD EPYC).", "The learned potential PET-OMat, screening and relaxations of candidate slabs, 4 runs: from 87 s (at most 96 atoms, 1 face) to 5.0 min (at most 96 atoms, 12 faces) on 16 vCPUs, summing to 11 min.", "r²SCAN relaxation in a fixed cell, 6 runs (spin-polarised, cell with vacuum): from 3.3 min (56 atoms, 42 k-points, 10 steps) to 26 min (112 atoms, 18 k-points, 11 steps) on 16 vCPUs, summing to 78 min.", "r²SCAN single point, 9 runs (spin-polarised): from 2.3 min (28 atoms, 720 k-points) to 23 min (112 atoms, 32 k-points, cell with vacuum) on 16 vCPUs, summing to 69 min.", "Together these used 42 vCPU-hours.", "These runs were for 6 cuts of its faces together."]}}